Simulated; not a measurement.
{"series": "Fluorite oxides with 1 Y on cation sites, 1 Gd on cation sites and 1 anion vacancy, in a cell of 32 formula units, stress-free", "what_changes": "the host", "about": "These values are gathered from the members' own records, and the series may have further members that aren't given here. A pair of members is compared in the methods that have both. The methods disagree on it if two put it in opposite orders, each by more than any stated margin, and it's otherwise too close to tell if one is within that margin. Signs are counted likewise. A percentage is null where the mean size is within the margin. Agreement between methods doesn't show that they're right.", "quantities": [{"quantity": "the monoclinic (P2₁/c) phase's energy over the polar phase's, in meV per formula unit", "methods_and_checks": ["DFT, from structures that the learned potential PET-MAD proposed. Each semilocal functional has its own relaxations, and any other method is a single point on those of r²SCAN+rVV10. The nearest checks against measurements follow, for r²SCAN+rVV10. The tetragonal phase's energy over the monoclinic's at 0 K, against the heats of that change in hot HfO2 and ZrO2: 28% too high on 2 values (mark 30%); the change is 98% off. This missed our marks. Whether the dopants with which one lab found a high remanent polarisation (Y, La, Sr, Ba, Nd, Sm and Er) favour polar over monoclinic HfO2, at 6.25%, more than those with a low one (Al, Ga, In, Mg, Co and Ni): 42 of 42 pairs go the right way. This met our marks. The order within either group wasn't tested. Which way HfO2's phases move with more Y, Sr, Ba, Mg or Ce, against experiment: 5 of 6 go the right way. This met our marks. The wrong one is Mg's."], "members": [{"member": "Hf0.5Zr0.5O2", "r²SCAN+rVV10": -24.9, "r²SCAN": -43.0, "PBEsol": -43.5, "LDA": -29.7, "HSE06": -55.6}, {"member": "HfO2", "r²SCAN+rVV10": -30.4, "r²SCAN": -47.2, "PBEsol": -47.0, "LDA": -35.4, "HSE06": -56.0}, {"member": "ZrO2", "r²SCAN+rVV10": -22.4, "r²SCAN": -39.6, "PBEsol": -41.4, "LDA": -26.8, "HSE06": -53.5}], "agreement": {"margin": 2.0, "all methods": {"on_each_member's_sign": {"agree": 3, "disagree": 0}, "on_each_pair's_order": {"agree": 2, "disagree": 0, "too_close_to_tell": 1}}, "r²SCAN against r²SCAN+rVV10": {"on_each_member's_sign": {"agree": 3, "disagree": 0}, "on_each_pair's_order": {"agree": 3, "disagree": 0}, "mean_difference": -17.4, "mean_absolute_difference_as_percent_of_the_mean_size": 67.1, "mean_absolute_difference_in_changes_between_members_as_percent_of_their_mean_size": 16.2}, "PBEsol against r²SCAN+rVV10": {"on_each_member's_sign": {"agree": 3, "disagree": 0}, "on_each_pair's_order": {"agree": 3, "disagree": 0}, "mean_difference": -18.1, "mean_absolute_difference_as_percent_of_the_mean_size": 69.8, "mean_absolute_difference_in_changes_between_members_as_percent_of_their_mean_size": 30.0}, "LDA against r²SCAN+rVV10": {"on_each_member's_sign": {"agree": 3, "disagree": 0}, "on_each_pair's_order": {"agree": 3, "disagree": 0}, "mean_difference": -4.73, "mean_absolute_difference_as_percent_of_the_mean_size": 18.3, "mean_absolute_difference_in_changes_between_members_as_percent_of_their_mean_size": 7.5}, "HSE06 against r²SCAN+rVV10": {"on_each_member's_sign": {"agree": 3, "disagree": 0}, "on_each_pair's_order": {"agree": 2, "disagree": 0, "too_close_to_tell": 1}, "mean_difference": -29.1, "mean_absolute_difference_as_percent_of_the_mean_size": 112.5, "mean_absolute_difference_in_changes_between_members_as_percent_of_their_mean_size": 68.8}}}, {"quantity": "the tetragonal (P4₂/nmc) phase's energy over the polar phase's, in meV per formula unit", "methods_and_checks": ["DFT, from structures that the learned potential PET-MAD proposed. Each semilocal functional has its own relaxations, and any other method is a single point on those of r²SCAN+rVV10. The nearest checks against measurements follow, for r²SCAN+rVV10. The tetragonal phase's energy over the monoclinic's at 0 K, against the heats of that change in hot HfO2 and ZrO2: 28% too high on 2 values (mark 30%); the change is 98% off. This missed our marks. Whether the dopants with which one lab found a high remanent polarisation (Y, La, Sr, Ba, Nd, Sm and Er) favour polar over monoclinic HfO2, at 6.25%, more than those with a low one (Al, Ga, In, Mg, Co and Ni): 42 of 42 pairs go the right way. This met our marks. The order within either group wasn't tested. Which way HfO2's phases move with more Y, Sr, Ba, Mg or Ce, against experiment: 5 of 6 go the right way. This met our marks. The wrong one is Mg's."], "members": [{"member": "Hf0.5Zr0.5O2", "r²SCAN+rVV10": 20.0, "r²SCAN": 25.4, "PBEsol": 18.4, "LDA": 2.1, "HSE06": 23.0}, {"member": "HfO2", "note": "Its own record lists a doubt. Of the Hf and Zr that could have eight bonds in the tetragonal cell, fewer keep them in r²SCAN (57%) than in r²SCAN+rVV10 (99%). So that cell has distorted there, and part of the difference between the functionals is one of structure.", "r²SCAN+rVV10": 41.5, "PBEsol": 37.7, "LDA": 26.1, "HSE06": 39.2}, {"member": "ZrO2", "r²SCAN+rVV10": -2.0, "r²SCAN": 4.4, "PBEsol": -2.0, "LDA": -22.2, "HSE06": 4.9}]}, {"quantity": "the polar phase's gap, in eV", "methods_and_checks": ["DFT, from structures that the learned potential PET-MAD proposed. Each semilocal functional has its own relaxations, and any other method is a single point on those of r²SCAN+rVV10. The gap counts a defect's level. The nearest checks against measurements follow. The HSE06 gap, against a film of Hf0.5Zr0.5O2: 6% too high on 1 value (mark 10%). This met our marks."], "members": [{"member": "Hf0.5Zr0.5O2", "r²SCAN+rVV10": 3.77, "r²SCAN": 3.83, "PBEsol": 3.36, "LDA": 3.33, "HSE06": 4.86}, {"member": "HfO2", "r²SCAN+rVV10": 3.8, "r²SCAN": 3.88, "PBEsol": 3.39, "LDA": 3.35, "HSE06": 4.91}, {"member": "ZrO2", "r²SCAN+rVV10": 3.71, "r²SCAN": 3.77, "PBEsol": 3.32, "LDA": 3.29, "HSE06": 4.8}], "agreement": {"margin": 0.03, "all methods": {"on_each_member's_sign": {"agree": 3, "disagree": 0}, "on_each_pair's_order": {"agree": 2, "disagree": 0, "too_close_to_tell": 1}}, "r²SCAN against r²SCAN+rVV10": {"on_each_member's_sign": {"agree": 3, "disagree": 0}, "on_each_pair's_order": {"agree": 2, "disagree": 0, "too_close_to_tell": 1}, "mean_difference": 0.0667, "mean_absolute_difference_as_percent_of_the_mean_size": 1.8, "mean_absolute_difference_in_changes_between_members_as_percent_of_their_mean_size": 22.2}, "PBEsol against r²SCAN+rVV10": {"on_each_member's_sign": {"agree": 3, "disagree": 0}, "on_each_pair's_order": {"agree": 2, "disagree": 0, "too_close_to_tell": 1}, "mean_difference": -0.403, "mean_absolute_difference_as_percent_of_the_mean_size": 10.7, "mean_absolute_difference_in_changes_between_members_as_percent_of_their_mean_size": 22.2}, "LDA against r²SCAN+rVV10": {"on_each_member's_sign": {"agree": 3, "disagree": 0}, "on_each_pair's_order": {"agree": 2, "disagree": 0, "too_close_to_tell": 1}, "mean_difference": -0.437, "mean_absolute_difference_as_percent_of_the_mean_size": 11.6, "mean_absolute_difference_in_changes_between_members_as_percent_of_their_mean_size": 33.3}, "HSE06 against r²SCAN+rVV10": {"on_each_member's_sign": {"agree": 3, "disagree": 0}, "on_each_pair's_order": {"agree": 2, "disagree": 0, "too_close_to_tell": 1}, "mean_difference": 1.1, "mean_absolute_difference_as_percent_of_the_mean_size": 29.2, "mean_absolute_difference_in_changes_between_members_as_percent_of_their_mean_size": 22.2}}}, {"quantity": "the barrier to uniform reversal by the tetragonal structure, in meV per formula unit", "methods_and_checks": ["DFT, from structures that the learned potential PET-MAD proposed. Each semilocal functional has its own relaxations, and any other method is a single point on those of r²SCAN+rVV10. A barrier is its top over the starting state, so it leaves out the larger climb from any lower structure on the way. Barriers have no measured values. The nearest checks against measurements follow, for r²SCAN+rVV10. The steepest slope of a uniform reversal's energy against its polarisation, on the route where it's least, against the coercive fields along c of (111) HfO2 films with Ce, Y or Zr: 7.7 times as large on 5 values (mark 50%). This missed our marks. Films switch by nuclei and moving walls."], "members": [{"member": "Hf0.5Zr0.5O2", "r²SCAN+rVV10": 49.6, "r²SCAN": 49.9, "PBEsol": 46.5, "LDA": 41.1, "HSE06": 47.5}, {"member": "HfO2", "r²SCAN+rVV10": 69.5, "r²SCAN": 68.3, "PBEsol": 64.1, "LDA": 62.1, "HSE06": 63.6}, {"member": "ZrO2", "r²SCAN+rVV10": 32.8, "r²SCAN": 32.6, "PBEsol": 31.7, "LDA": 27.8, "HSE06": 32.3}], "agreement": {"margin": 2.0, "all methods": {"on_each_member's_sign": {"agree": 3, "disagree": 0}, "on_each_pair's_order": {"agree": 3, "disagree": 0}}, "r²SCAN against r²SCAN+rVV10": {"on_each_member's_sign": {"agree": 3, "disagree": 0}, "on_each_pair's_order": {"agree": 3, "disagree": 0}, "mean_difference": -0.367, "mean_absolute_difference_as_percent_of_the_mean_size": 1.1, "mean_absolute_difference_in_changes_between_members_as_percent_of_their_mean_size": 4.1}, "PBEsol against r²SCAN+rVV10": {"on_each_member's_sign": {"agree": 3, "disagree": 0}, "on_each_pair's_order": {"agree": 3, "disagree": 0}, "mean_difference": -3.2, "mean_absolute_difference_as_percent_of_the_mean_size": 6.3, "mean_absolute_difference_in_changes_between_members_as_percent_of_their_mean_size": 11.7}, "LDA against r²SCAN+rVV10": {"on_each_member's_sign": {"agree": 3, "disagree": 0}, "on_each_pair's_order": {"agree": 3, "disagree": 0}, "mean_difference": -6.97, "mean_absolute_difference_as_percent_of_the_mean_size": 13.8, "mean_absolute_difference_in_changes_between_members_as_percent_of_their_mean_size": 9.5}, "HSE06 against r²SCAN+rVV10": {"on_each_member's_sign": {"agree": 3, "disagree": 0}, "on_each_pair's_order": {"agree": 3, "disagree": 0}, "mean_difference": -2.83, "mean_absolute_difference_as_percent_of_the_mean_size": 5.6, "mean_absolute_difference_in_changes_between_members_as_percent_of_their_mean_size": 14.7}}}, {"quantity": "the barrier to uniform reversal across the cation planes, in meV per formula unit", "methods_and_checks": ["DFT, from structures that the learned potential PET-MAD proposed. Each semilocal functional has its own relaxations, and any other method is a single point on those of r²SCAN+rVV10. A barrier is its top over the starting state, so it leaves out the larger climb from any lower structure on the way. Barriers have no measured values. The nearest checks against measurements follow, for r²SCAN+rVV10. The steepest slope of a uniform reversal's energy against its polarisation, on the route where it's least, against the coercive fields along c of (111) HfO2 films with Ce, Y or Zr: 7.7 times as large on 5 values (mark 50%). This missed our marks. Films switch by nuclei and moving walls."], "members": [{"member": "Hf0.5Zr0.5O2", "r²SCAN+rVV10": 144.0, "r²SCAN": 155.4, "PBEsol": 146.3, "LDA": 143.8, "HSE06": 173.7}, {"member": "HfO2", "r²SCAN+rVV10": 161.6, "r²SCAN": 173.2, "PBEsol": 162.2, "LDA": 159.8, "HSE06": 189.6}, {"member": "ZrO2", "r²SCAN+rVV10": 130.6, "r²SCAN": 142.1, "PBEsol": 134.1, "LDA": 132.1, "HSE06": 161.7}], "agreement": {"margin": 2.0, "all methods": {"on_each_member's_sign": {"agree": 3, "disagree": 0}, "on_each_pair's_order": {"agree": 3, "disagree": 0}}, "r²SCAN against r²SCAN+rVV10": {"on_each_member's_sign": {"agree": 3, "disagree": 0}, "on_each_pair's_order": {"agree": 3, "disagree": 0}, "mean_difference": 11.5, "mean_absolute_difference_as_percent_of_the_mean_size": 7.9, "mean_absolute_difference_in_changes_between_members_as_percent_of_their_mean_size": 0.6}, "PBEsol against r²SCAN+rVV10": {"on_each_member's_sign": {"agree": 3, "disagree": 0}, "on_each_pair's_order": {"agree": 3, "disagree": 0}, "mean_difference": 2.13, "mean_absolute_difference_as_percent_of_the_mean_size": 1.5, "mean_absolute_difference_in_changes_between_members_as_percent_of_their_mean_size": 9.4}, "LDA against r²SCAN+rVV10": {"on_each_member's_sign": {"agree": 3, "disagree": 0}, "on_each_pair's_order": {"agree": 3, "disagree": 0}, "mean_difference": -0.167, "mean_absolute_difference_as_percent_of_the_mean_size": 0.8, "mean_absolute_difference_in_changes_between_members_as_percent_of_their_mean_size": 10.6}, "HSE06 against r²SCAN+rVV10": {"on_each_member's_sign": {"agree": 3, "disagree": 0}, "on_each_pair's_order": {"agree": 3, "disagree": 0}, "mean_difference": 29.6, "mean_absolute_difference_as_percent_of_the_mean_size": 20.4, "mean_absolute_difference_in_changes_between_members_as_percent_of_their_mean_size": 10.0}}}, {"quantity": "the barrier on the lowest free path found, in meV per formula unit", "methods_and_checks": ["DFT, from structures that the learned potential PET-MAD proposed. Each semilocal functional has its own relaxations, and any other method is a single point on those of r²SCAN+rVV10. A barrier is its top over the starting state, so it leaves out the larger climb from any lower structure on the way. On a free path the rows of atoms needn't reverse in step, so its barrier depends on the cell's size. The main method is r²SCAN+rVV10. The other methods have only the saddle that is highest in the main one. Barriers have no measured values. The nearest checks against measurements follow, for r²SCAN+rVV10. The steepest slope of a uniform reversal's energy against its polarisation, on the route where it's least, against the coercive fields along c of (111) HfO2 films with Ce, Y or Zr: 7.7 times as large on 5 values (mark 50%). This missed our marks. Films switch by nuclei and moving walls."], "members": [{"member": "Hf0.5Zr0.5O2", "r²SCAN+rVV10": 42.5, "r²SCAN": 42.1, "PBEsol": 40.2, "LDA": 36.6, "HSE06": 40.1}, {"member": "HfO2", "r²SCAN": 56.2, "PBEsol": 50.8, "LDA": 49.8}, {"member": "ZrO2", "r²SCAN+rVV10": 28.9, "r²SCAN": 28.5, "PBEsol": 28.4, "LDA": 25.0, "HSE06": 27.9}]}, {"quantity": "the polarisation that reverses by the tetragonal structure, in μC/cm²", "methods_and_checks": ["DFT, from structures that the learned potential PET-MAD proposed. Each semilocal functional has its own relaxations, and any other method is a single point on those of r²SCAN+rVV10. The nearest checks against measurements follow, for r²SCAN+rVV10. The polarisation by the tetragonal route, against spontaneous ones inferred from Y-doped HfO2 films: 12% off on 3 values (mark 20%). This met our marks. That polarisation, against √3 times the remanent one of (111) HfO2 films with Ce, Y or Zr: 2.1 times as large on 5 values (mark 20%); the changes are 46% off; 2 of 2 go the right way. This missed our marks. A remanent value counts only the part of a film that is polar and switches."], "members": [{"member": "Hf0.5Zr0.5O2", "r²SCAN+rVV10": 48.8, "r²SCAN": 47.0, "PBEsol": 49.3, "LDA": 51.1}, {"member": "HfO2", "r²SCAN+rVV10": 49.1, "r²SCAN": 47.4, "PBEsol": 49.5, "LDA": 51.6}, {"member": "ZrO2", "r²SCAN+rVV10": 47.8, "r²SCAN": 46.0, "PBEsol": 48.6, "LDA": 50.0}], "agreement": {"margin": 0.3, "all methods": {"on_each_member's_sign": {"agree": 3, "disagree": 0}, "on_each_pair's_order": {"agree": 2, "disagree": 0, "too_close_to_tell": 1}}, "r²SCAN against r²SCAN+rVV10": {"on_each_member's_sign": {"agree": 3, "disagree": 0}, "on_each_pair's_order": {"agree": 2, "disagree": 0, "too_close_to_tell": 1}, "mean_difference": -1.77, "mean_absolute_difference_as_percent_of_the_mean_size": 3.6, "mean_absolute_difference_in_changes_between_members_as_percent_of_their_mean_size": 7.7}, "PBEsol against r²SCAN+rVV10": {"on_each_member's_sign": {"agree": 3, "disagree": 0}, "on_each_pair's_order": {"agree": 2, "disagree": 0, "too_close_to_tell": 1}, "mean_difference": 0.567, "mean_absolute_difference_as_percent_of_the_mean_size": 1.2, "mean_absolute_difference_in_changes_between_members_as_percent_of_their_mean_size": 30.8}, "LDA against r²SCAN+rVV10": {"on_each_member's_sign": {"agree": 3, "disagree": 0}, "on_each_pair's_order": {"agree": 2, "disagree": 0, "too_close_to_tell": 1}, "mean_difference": 2.33, "mean_absolute_difference_as_percent_of_the_mean_size": 4.8, "mean_absolute_difference_in_changes_between_members_as_percent_of_their_mean_size": 23.1}}}, {"quantity": "the polarisation that reverses across the cation planes, in μC/cm²", "methods_and_checks": ["DFT, from structures that the learned potential PET-MAD proposed. Each semilocal functional has its own relaxations, and any other method is a single point on those of r²SCAN+rVV10. The nearest checks against measurements follow, for r²SCAN+rVV10. The polarisation by the tetragonal route, against spontaneous ones inferred from Y-doped HfO2 films: 12% off on 3 values (mark 20%). This met our marks. That polarisation, against √3 times the remanent one of (111) HfO2 films with Ce, Y or Zr: 2.1 times as large on 5 values (mark 20%); the changes are 46% off; 2 of 2 go the right way. This missed our marks. A remanent value counts only the part of a film that is polar and switches."], "members": [{"member": "Hf0.5Zr0.5O2", "r²SCAN+rVV10": 66.1, "r²SCAN": 67.5, "PBEsol": 66.2, "LDA": 66.2}, {"member": "HfO2", "r²SCAN+rVV10": 67.0, "r²SCAN": 68.3, "PBEsol": 67.0, "LDA": 66.8}, {"member": "ZrO2", "r²SCAN+rVV10": 66.4, "r²SCAN": 67.7, "PBEsol": 66.3, "LDA": 66.6}], "agreement": {"margin": 0.3, "all methods": {"on_each_member's_sign": {"agree": 3, "disagree": 0}, "on_each_pair's_order": {"agree": 1, "disagree": 0, "too_close_to_tell": 2}}, "r²SCAN against r²SCAN+rVV10": {"on_each_member's_sign": {"agree": 3, "disagree": 0}, "on_each_pair's_order": {"agree": 2, "disagree": 0, "too_close_to_tell": 1}, "mean_difference": 1.33, "mean_absolute_difference_as_percent_of_the_mean_size": 2.0, "mean_absolute_difference_in_changes_between_members_as_percent_of_their_mean_size": 11.1}, "PBEsol against r²SCAN+rVV10": {"on_each_member's_sign": {"agree": 3, "disagree": 0}, "on_each_pair's_order": {"agree": 2, "disagree": 0, "too_close_to_tell": 1}, "mean_difference": 0.0, "mean_absolute_difference_as_percent_of_the_mean_size": 0.1, "mean_absolute_difference_in_changes_between_members_as_percent_of_their_mean_size": 22.2}, "LDA against r²SCAN+rVV10": {"on_each_member's_sign": {"agree": 3, "disagree": 0}, "on_each_pair's_order": {"agree": 1, "disagree": 0, "too_close_to_tell": 2}, "mean_difference": 0.0333, "mean_absolute_difference_as_percent_of_the_mean_size": 0.3, "mean_absolute_difference_in_changes_between_members_as_percent_of_their_mean_size": 44.4}}}]}